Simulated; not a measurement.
{"step": "Ru(EtCp)* + O* → Ru* + cyclo[C(CH2CH3)(O)CHCHCHCH]*", "abbreviations": {"EtCp": "ethylcyclopentadienyl, C7H9"}, "face": "Ru(0001)", "about": "Part of a network of reactions for the thermal atomic layer deposition of Ru on itself. The slab was cut from the crystal at rev-vdW-DF2's lattice (a = 2.711, c = 4.276 Å), and is 6.4 Å thick, with its lowest 50% of atoms held. In rev-vdW-DF2's tests of this slab with Cl, CO and an adatom, a finer k-mesh than the energies' moved an energy of adsorption by up to 0.01 eV (0.5%), a wider cell (where the site was the same) by 0.01 eV (0.6%), and more held layers by 0.07 eV (3.3%), where the percentages are of those energies' mean size.", "method": "Plane-wave PAW DFT in our DFT code. rev-vdW-DF2 made the structures and vibrations, from starts that learned potentials proposed, and r²SCAN+rVV10, optB88-vdW and RPBE are single points on those structures. optB88-vdW is close kin to rev-vdW-DF2, so their agreement shows little, and RPBE has no dispersion, so it binds large fragments too weakly. A star marks what is adsorbed. Each fragment is alone in its cell on a clean face, where a film that grows is crowded and rough. Energies are electronic, with no zero-point energy unless they say so. The slab is Ru64, with its lowest 32 atoms held, in a cell of 1.02 nm² by 25 Å, with a dipole correction. Its k-mesh is 2×2 shifted for structures and 3×3 shifted for energies, which are extrapolated from a Gaussian smearing of 0.2 eV. Each energy had a search for lower electronic states. rev-vdW-DF2's also tested for a magnet, and the other methods have spin only where it found one. Wavenumbers are with the slab held still, so by the reduced mass the stretch of a bond to one of its atoms is too low, by up to about half where that atom is much the lighter. Reactants and products are each at their lowest found, and apart, from runs that aren't among those timed here. Atoms count as bonded within 1.22 times the sum of their covalent radii plus 0.1 Å, and hollows of different stacking aren't told apart.", "search": "The learned potential PET-MAD began 64 scans, and refined the lowest, which it also tried at 24 other places. Another learned potential climbed from 32 copies of the lowest tops. DFT tried 3 of the lowest paths, and a lower one may exist. Moves between sites and conformers are taken to be faster than the step. One calculator jumped between all these structures, which is the likely cause of any warning on its trajectory's energy.", "known_errors": ["Against 15 barriers of small molecules on Ru, Rh, Ir and NiAl, derived from measurements (three are those of functionals that match molecular beams, one of them RPBE), the mean absolute error was 0.41 eV (46% of the mean size) in rev-vdW-DF2, 0.50 (55%) in r²SCAN+rVV10, 0.35 (39%) in optB88-vdW and 0.16 (18%) in RPBE. On average rev-vdW-DF2 put the 7 from the gas 0.56 eV (77%) too low, the 5 splittings on the surface 0.29 eV (31%) too low and the 3 recombinations 0.28 eV (22%) too high. In rev-vdW-DF2, 29 differences between them of over 0.2 eV (0.87 on average) were 58% off, and 86% had the right sign. So rev-vdW-DF2 missed our pass mark (0.2 eV and 25%, with differences under 50% off and 85% right in sign). RPBE met it. Trends between faces are barely tested. No measured case had a halogen, a precursor or a large ligand, or was on Mo or a silicide.", "In all 26 whole reactions that were checked against tabulated enthalpies (of metal halides, carbonyls and RuO₄), all four methods put the way from the gaseous precursor to the film too far uphill, by a mean 1.6 to 1.9 eV a molecule (47% to 57% of the mean size). Their spread doesn't show this error, and how it's shared among the steps is unknown.", "A random 162 steps were searched again on PET-MAD alone, about three times as hard and from another seed. In rev-vdW-DF2 its top was over 0.1 eV lower (about 14% of a typical barrier) in 24, and that much higher in 11. Only 10 of the lower ones were converged saddles that lead to the products, and those were at most 0.5 eV lower.", "As a test of the program alone, VASP made r²SCAN+rVV10 single points on the same structures for 1099 steps of smaller fragments without spin. Its barriers differed from our DFT code's by a mean 0.004 eV (0.6% of their mean size), and by at most 0.03."], "outcome": "On the lowest proposed path DFT couldn't converge this step's saddle, so the barrier is only an estimate, which may be too high or too low. The top is no stationary point: DFT relaxed it with its reacting coordinates held where PET-MAD's path was highest, and with springs on any other bond within the adsorbate that was about to part. Its distances from the slab were held too, as a first relaxation slid away from that point or was otherwise unsound. ", "reaction_energy_eV": {"rev-vdW-DF2": 1.47, "r²SCAN+rVV10": 1.6, "optB88-vdW": 1.58, "RPBE": 2.01, "range": "0.54 eV, 32% of their mean size (0.13 eV without RPBE)", "signs": "agree"}, "in_rev-vdW-DF2": {"apart": {"Ru(EtCp)*": "Ru to 3 Ru", "O*": "O to 3 Ru", "Ru*": "Ru to 3 Ru", "cyclo[C(CH2CH3)(O)CHCHCHCH]*": "O to 2 Ru; C to 1 Ru (×4)"}, "at_the_top": {"bonds_to_the_slab_Å": {"Ru1–Ru(s)": [2.22, 2.42, 2.56], "C10–Ru(s)": [2.17], "C12–Ru(s)": [2.19, 2.31], "H13–Ru(s)": [1.89], "C14–Ru(s)": [2.37], "O18–Ru(s)": [2.01, 2.03, 2.11]}, "own_bonds_Å": {"C2–C6": 1.54, "C6–C9": 1.49, "C9–C10": 1.46, "C10–C12": 1.48, "C12–H13": 1.17, "C12–C14": 1.45, "C9–C16": 1.41, "C14–C16": 1.45}, "bader_charge_e": -1.1, "bader_charges_e": {"Ru1": 0.08, "C2": 0.03, "C6": 0.07, "C9": -0.0, "C10": -0.15, "C12": -0.23, "C14": -0.11, "C16": -0.12, "O18": -0.86}, "work_function_eV": {"clean": 5.3, "with_it": 4.28}, "d_band_centre_of_the_bonded_atoms_when_clean_eV": -1.46, "largest_move_of_a_slab_atom_Å": 0.2, "wavenumbers_cm-1": "44i 49 69 93 110 127 136 163 208 223 224 283 309 316 353 424 550 559 594 641 702 725 755 779 791 822 907 952 967 991 1018 1034 1141 1155 1172 1216 1254 1288 1307 1329 1358 1424 1434 1445 1460 2264 2941 2953 2992 2999 3013 3017 3059 3099"}}, "run_times": ["a search for a fragment's poses with the learned potential PET-MAD (81 atoms): 197 s on 16 vCPUs (AMD EPYC).", "a search for a step's saddles with the learned potential PET-MAD (82 atoms): 4,551 s on 16 vCPUs (AMD EPYC).", "rev-vdW-DF2 search for a saddle and its ends in our DFT code, with the learned potential PET-MAD choosing the steps (82 atoms): 6,360 s on 16 vCPUs (AMD EPYC).", "rev-vdW-DF2 relaxation of a slab in our DFT code (64 atoms): 29 s on 16 vCPUs (AMD EPYC).", "rev-vdW-DF2 single point on a slab in our DFT code, with a search for lower electronic states, 3 runs (64 to 82 atoms): 18 to 401 s each on 16 vCPUs (AMD EPYC).", "r²SCAN+rVV10 single point on a slab in our DFT code, with a search for lower electronic states, 2 runs (64 to 82 atoms): 115 to 245 s each on 16 vCPUs (AMD EPYC).", "optB88-vdW single point on a slab in our DFT code, with a search for lower electronic states, 2 runs (64 to 82 atoms): 35 to 107 s each on 16 vCPUs (AMD EPYC).", "RPBE single point on a slab in our DFT code, with a search for lower electronic states, 2 runs (64 to 82 atoms): 31 to 67 s each on 16 vCPUs (AMD EPYC).", "searches for saddles and their ends with a learned potential, and not DFT (82 atoms): 40 s on one shared H100.", "rev-vdW-DF2 relaxation of a held top in our DFT code, with the learned potential PET-MAD choosing the steps (82 atoms): 132 s on 16 vCPUs (AMD EPYC).", "rev-vdW-DF2 force constants of an adsorbate by finite differences in our DFT code, 3 runs (82 atoms): 656 to 1,198 s each on 16 vCPUs (AMD EPYC)."]}